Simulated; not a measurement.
{"formula": "Rb2CuMgCl5", "space_group": "Cmc2_1", "property": "electric field gradients and quadrupole couplings", "method": {"name": "r²SCAN+rVV10", "program": "dft", "known_error": "In our tests on 74 crystals, 83 quadrupole couplings of various elements lay typically 10% from the measured ones, and within 25% four times in five, though small ones can be far off."}, "notes": ["The gradients are for atoms at rest. Vzz is the tensor's principal value of largest size. A coupling is the size of eQVzz/h, for the isotope's tabulated quadrupole moment Q (Stone, IAEA, INDC(NDS)-0833, 2021). A site's number counts its element's sites in the structure's order.", "The remaining notes are on the crystal's structure and ground state.", "r²SCAN binds monovalent Cu in halides too weakly against divalent Cu and the metal, by 0.3 to 0.5 eV for each Cu atom in our tests against measurement. So it makes the real CuCl, CuBr and CuI unstable, and halides with less Cu too stable.", "r²SCAN+rVV10 puts Cu's and Ag's filled d levels too high, so such a compound's gap is typically 1 to 2 eV too narrow, and can close."], "caution": "Some of these results are doubtful; see the notes after them.", "values": {"sites": {"Rb1": {"Vzz_1e21_V_per_m2": -5.58, "asymmetry": 0.06, "isotope": "87Rb", "quadrupole_coupling_size_MHz": 18.0, "highest_NQR_line_MHz": 9.02}, "Rb2": {"Vzz_1e21_V_per_m2": -2.03, "asymmetry": 0.61, "isotope": "87Rb", "quadrupole_coupling_size_MHz": 6.54, "highest_NQR_line_MHz": 3.47}, "Cu": {"Vzz_1e21_V_per_m2": 7.75, "asymmetry": 0.27, "Vzz_axis": "at 87° to its shortest bond (to Cl)", "isotope": "63Cu", "quadrupole_coupling_size_MHz": 41.2, "highest_NQR_line_MHz": 20.9}, "Mg": {"Vzz_1e21_V_per_m2": -0.97, "asymmetry": 0.71, "isotope": "25Mg", "quadrupole_coupling_size_MHz": 4.68, "highest_NQR_line_MHz": 1.3}, "Cl1": {"Vzz_1e21_V_per_m2": 5.01, "asymmetry": 0.68, "isotope": "35Cl", "quadrupole_coupling_size_MHz": 9.9, "highest_NQR_line_MHz": 5.31}, "Cl2": {"Vzz_1e21_V_per_m2": -5.6, "asymmetry": 0.87, "isotope": "35Cl", "quadrupole_coupling_size_MHz": 11.1, "highest_NQR_line_MHz": 6.19}, "Cl3": {"Vzz_1e21_V_per_m2": 3.48, "asymmetry": 0.5, "isotope": "35Cl", "quadrupole_coupling_size_MHz": 6.87, "highest_NQR_line_MHz": 3.57}, "Cl4": {"Vzz_1e21_V_per_m2": 5.3, "asymmetry": 0.53, "isotope": "35Cl", "quadrupole_coupling_size_MHz": 10.5, "highest_NQR_line_MHz": 5.48}, "Cl5": {"Vzz_1e21_V_per_m2": 8.26, "asymmetry": 0.34, "isotope": "35Cl", "quadrupole_coupling_size_MHz": 16.3, "highest_NQR_line_MHz": 8.32}}}, "structure": {"cell": {"a": 3.898, "b": 18.761, "c": 12.812}, "sites": [["Rb", "4a", 0, 0.1168, 0], ["Rb", "4a", 0, 0.1292, 0.3825], ["Cu", "4a", 0, 0.4423, 0.2469], ["Mg", "4a", 0, 0.2075, 0.6769], ["Cl", "4a", 0, 0.0729, 0.6548], ["Cl", "4a", 0, 0.2887, 0.0475], ["Cl", "4a", 0, 0.3053, 0.3103], ["Cl", "4a", 0, 0.3362, 0.6896], ["Cl", "4a", 0, 0.4975, 0.3996]], "relaxed_in": "r²SCAN+rVV10", "starting_structure": "a calculated one from the Alexandria database"}, "ground_state": {"method": "r²SCAN+rVV10", "program": "dft", "energy_above_hull_meV_per_atom": 43, "magnetic_order": "none"}, "notes_on_the_results": {"notes": ["By Löwdin's projections, Cu's d orbitals hold 9.90 electrons, and dxy + dx²−y² − (dxz + dyz)/2 − dz² is 0.00, with z along the axis of Vzz. These counts move charge from anions to cations, so they compare only between sites with like neighbours, and to about 0.03 electron. A positive imbalance makes Vzz more positive, but uneven p orbitals, which aren't counted, often outweigh it.", "Where the asymmetry is near 1, Vzz's sign and axis say little."]}, "run_times": {"this_property": ["r²SCAN+rVV10 single point with electric field gradients (18 atoms, 80 k-points): 20 s on 16 vCPUs (Intel Xeon).", "r²SCAN+rVV10 single point (18 atoms, 80 k-points): 15 s on 16 vCPUs (AMD EPYC).", "Together these used 9.3 vCPU-minutes."]}}